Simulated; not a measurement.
{"formula": "Gd2Cl3", "space_group": "C2/m", "property": "electric field gradients and quadrupole couplings", "method": {"name": "r²SCAN+rVV10", "program": "dft", "known_error": "In our tests on 74 crystals, none a known magnet or with a U, 83 quadrupole couplings lay typically 10% from the measured ones, but small ones can be far off, and in four salts with nearly degenerate d orbitals Fe's Mössbauer splittings were mostly 1.6 to 3 times too large."}, "notes": ["The gradients are for atoms at rest. Vzz is the tensor's principal value of largest size. A coupling is the size of eQVzz/h, for the isotope's tabulated quadrupole moment Q (Stone, IAEA, INDC(NDS)-0833, 2021). A site's number counts its element's sites in the structure's order.", "Spin–orbit coupling is left out, which can move the gradients at and beside Gd. In our tests it moved some heavy elements' by next to nothing, and Bi's in Bi₂Se₃ by over half.", "The gradient at Gd1 and Gd2 is less sure than the known error says: in our tests on three metals, Gd's was 0.4 to 1.6 times the measured one.", "The gradients are those of the magnetic state, whose order, uneven filling of the orbitals or slight distortion can give a site a gradient or an asymmetry that the structure's symmetry forbids. Where it makes a site's atoms differ, the largest is given. An NQR line leaves out the hyperfine field of that order, which would split it.", "The remaining notes are on the crystal's structure and ground state.", "r²SCAN+rVV10 can choose the wrong magnetic order, or give one to a crystal that really has none."], "caution": "The crystal's structure or ground state is in some doubt; see the notes after the results.", "values": {"sites": {"Gd1": {"Vzz_1e21_V_per_m2": -1.44, "asymmetry": 0.79, "isotope": "155Gd", "quadrupole_coupling_size_MHz": 44.3, "highest_NQR_line_MHz": 24.4}, "Gd2": {"Vzz_1e21_V_per_m2": -3.59, "asymmetry": 0.49, "isotope": "155Gd", "quadrupole_coupling_size_MHz": 110, "highest_NQR_line_MHz": 57.2}, "Cl1": {"Vzz_1e21_V_per_m2": -2.86, "asymmetry": 0.22, "Vzz_axis": "at 56° to its shortest bond (to Gd)", "isotope": "35Cl", "quadrupole_coupling_size_MHz": 5.64, "highest_NQR_line_MHz": 2.84}, "Cl2": {"Vzz_1e21_V_per_m2": 3.37, "asymmetry": 0.53, "Vzz_axis": "towards a neighbouring Gd", "isotope": "35Cl", "quadrupole_coupling_size_MHz": 6.66, "highest_NQR_line_MHz": 3.49}, "Cl3": {"Vzz_1e21_V_per_m2": -0.47, "asymmetry": 0.16, "Vzz_axis": "at 34° to its shortest bond (to Gd)", "isotope": "35Cl", "quadrupole_coupling_size_MHz": 0.922, "highest_NQR_line_MHz": 0.463}}}, "structure": {"cell": {"a": 15.287, "b": 3.882, "c": 10.135, "beta": 117.94}, "sites": [["Gd", "4i", 0.0939, 0, 0.4517], ["Gd", "4i", 0.3624, 0, 0.2073], ["Cl", "4i", 0.1578, 0, 0.0086], ["Cl", "4i", 0.266, 0, 0.3787], ["Cl", "4i", 0.4519, 0, 0.7671]], "relaxed_in": "r²SCAN+rVV10", "starting_structure": "a measured one from the Crystallography Open Database"}, "ground_state": {"method": "r²SCAN+rVV10", "program": "dft", "energy_above_hull_meV_per_atom": 0, "magnetic_order": "antiferromagnetic"}, "notes_on_the_results": {"notes": ["By Löwdin's projections, Cl1's p orbital along the axis of Vzz holds 1.85 electrons, and the two across it 1.79 each on average; Cl2's p orbital along the axis of Vzz holds 1.76 electrons, and the two across it 1.81 each on average; Cl3's p orbital along the axis of Vzz holds 1.80 electrons, and the two across it 1.79 each on average. These counts move charge from anions to cations, so they compare only between sites with like neighbours, and to about 0.03 electron. In our tests an imbalance of under 0.2 electron followed the gradient poorly.", "The remaining notes are on the crystal's structure and ground state.", "At its size, the gap in r²SCAN+rVV10 is typically 20 to 40% too narrow, by our tests, and can be under half the real one."]}, "run_times": {"this_property": ["r²SCAN+rVV10 single point with electric field gradients (10 atoms, 192 k-points, spin-polarised): 69 s on 16 vCPUs (AMD EPYC).", "r²SCAN+rVV10 single point (10 atoms, 192 k-points, spin-polarised): 66 s on 16 vCPUs (AMD EPYC).", "Together these used 36 vCPU-minutes."]}}